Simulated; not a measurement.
{"formula": "Nd2As4O9", "space_group": "P-1", "property": "large polarons", "method": {"name": "r²SCAN, by Fröhlich's model and Feynman's solution of it, from the band masses, the Born charges and the vibrations at Γ", "program": "our DFT code", "known_error": "In our tests on six simple semiconductors and halides, the electrons' coupling lay within 20% of the value that follows from measurements in five (listed by Devreese, arXiv:cond-mat/0004497) and was half of it in CuCl (whose measured phonon we took from memory), and holes, edges of d or f bands and compounds of Pb, Bi or Po weren't tested; none of those tests used our PAW files with 4f in the core."}, "notes": ["Spin–orbit coupling is left out. Where an edge is made of the levels of As, other than s levels, it can change that carrier's mass severalfold, and the other values change with the mass.", "With 4f held in the core, the band edges are those of the other electrons, and the real crystal may have a 4f level between them.", "Masses are in electron masses, at the polar phonons' energy from each band edge, and α is the Fröhlich coupling. The model leaves out short-range forces, which can trap a carrier whatever its α.", "Here k is in the reciprocal vectors of the cell that is given.", "The remaining notes are on the crystal's structure and ground state.", "Nd is calculated as trivalent, with its 4f electrons held in the core, so their moment and levels are left out. Its PAW file is pslibrary's, regenerated with an added f projector that was set by agreement with VASP.", "The gap in r²SCAN is usually too narrow, but the 4f levels that are left out, above all Pr's and Tb's, can really lie inside a wide gap, and make the real one narrower still."], "caution": "Some of these results are doubtful; see the notes after them.", "values": {"electron_frohlich_coupling": null, "electron_polaron_binding_meV": null, "electron_polaron_mass_m_e": null, "hole_frohlich_coupling": null, "hole_polaron_binding_meV": null, "hole_polaron_mass_m_e": null, "mean_longitudinal_polar_phonon_meV": null}, "structure": {"cell": {"a": 6.911, "b": 7.686, "c": 9.709, "alpha": 96.06, "beta": 104.14, "gamma": 104.46}, "sites": [["Nd", "2i", 0.2198, 0.0321, 0.4054], ["Nd", "2i", 0.2485, 0.5574, 0.3809], ["As", "2i", 0.1774, 0.2767, 0.0644], ["As", "2i", 0.2515, 0.4208, 0.7123], ["As", "2i", 0.3077, 0.8482, 0.7049], ["As", "2i", 0.3179, 0.7394, 0.0827], ["O", "2i", 0.0034, 0.2761, 0.6709], ["O", "2i", 0.1013, 0.8157, 0.9932], ["O", "2i", 0.1281, 0.9554, 0.6274], ["O", "2i", 0.1388, 0.6032, 0.6423], ["O", "2i", 0.1794, 0.516, 0.1152], ["O", "2i", 0.2219, 0.2512, 0.2438], ["O", "2i", 0.3436, 0.3691, 0.5616], ["O", "2i", 0.3621, 0.8358, 0.2602], ["O", "2i", 0.409, 0.8336, 0.5532]], "relaxed_in": "r²SCAN", "starting_structure": "a calculated one from the Materials Project"}, "ground_state": {"method": "r²SCAN", "program": "our DFT code", "energy_above_hull_meV_per_atom": 1, "magnetic_order_without_4f_moments": "none"}, "notes_on_the_results": {"notes": ["A polar vibration is so soft that the coupling depends on small errors in the forces. The lowest polar one lies at 22 cm⁻¹, and its kinetic energy is 48% As, 40% O and 12% Nd. Adding (2.5 meV)² to the square of each vibration's energy changes the coupling by more than our limit of 8%.", "ε∞ is 3.75 and ε₀ is too large to be sure of, and 1/ε∞ − 1/ε₀, as a mean over directions, is 0.178. The longitudinal polar modes that screen most lie between 4 and 102 meV. One mean stands for them only roughly. Of all this, only ε∞ counts as a value.", "Electrons, at Γ: the conductivity mass is 1.9, and α uses ⟨√m⟩² = 2.1. Summed over the polar modes, α is 5.46, and with a mean phonon of 40 meV the length √(ħ/2mω) is 6.7 Å. The polaron is bound by 236 meV, and its mass is 17. With the band's anisotropy, the coupling is taken to add to the polaron's mass as α = 6.40 would in a round band. By direction and band, the masses run from about 1.1 to 5.1 or more, so one mass stands for them only roughly. The polaron's mass is unsure, since at so strong a coupling it rises steeply with any error in α, and the carrier may trap itself. None of these numbers for the electrons counts as a value, since they rest on that soft vibration.", "Holes, at a point near k = (0.28, 0.04, 0.14): the conductivity mass is 1.8, and α uses ⟨√m⟩² = 2.2. Summed over the polar modes, α is 5.46, and with a mean phonon of 41 meV the length √(ħ/2mω) is 6.4 Å. The polaron is bound by 243 meV, and its mass is 41. With the band's anisotropy, the coupling is taken to add to the polaron's mass as α = 7.58 would in a round band. By direction and band, the masses run from about 0.81 to 5.6 or more, so one mass stands for them only roughly. The polaron's mass is unsure, since at so strong a coupling it rises steeply with any error in α, and the carrier may trap itself. None of these numbers for the holes counts as a value, since they rest on that soft vibration.", "The lowest vibration at Γ, at 22 cm⁻¹, is too near zero to tell whether the crystal would distort."]}, "run_times": {"this_property": ["Our DFT code, r²SCAN DFPT Γ-point phonons, permittivity and Born charges with their ground state (30 atoms, 24 k-points, 192-point k-mesh for the field's response in a reduced basis): 34 min on 16 vCPUs (AMD EPYC 9R45).", "Our DFT code, r²SCAN single point with band energies, 3 runs (30 atoms, 24 k-points): from 16 s (bands at 1 k-point) to 1.8 min (bands at 189 k-points) on 16 vCPUs (Intel Xeon), summing to 3.8 min.", "Together these used 10 vCPU-hours."]}}